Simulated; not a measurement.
{"formula": "Sr2GeO4", "space_group": "Pnma", "property": "refractive index and optical absorption", "method": {"name": "r²SCAN by independent particles, moved to HSE06's gap, without excitons, local fields, phonons or spin–orbit coupling", "program": "dft", "known_error": "In our tests on 54 crystals with direct gaps over 1.2 eV, it missed the refractive index measured below the gap by 3% on average, while Abbe numbers were about a quarter too high, and absorption near the edge was often only half the measured."}, "notes": ["The remaining notes are on the crystal's structure and ground state.", "The gap in r²SCAN is typically 20 to 30% too narrow, by our tests."], "values": {"refractive_index_at_long_wavelengths": 1.78, "electronic_permittivity": 3.15, "refractive_index_at_589_nm": 1.8, "refractive_index_at_589_nm_by_polarisation": {"along a": 1.83, "along b": 1.79, "along c": 1.78}, "birefringence_at_long_wavelengths": 0.047, "birefringence_at_589_nm": 0.049, "abbe_number": 49, "onset_of_direct_absorption_at_1_per_μm_eV": 5.62, "onset_above_band_gap_eV": 0.07, "onset_of_direct_absorption_at_10_per_μm_eV": 6.44, "direct_absorption_at_589_nm_per_μm": 0, "efficiency_of_an_ideal_solar_cell_0.5_μm_thick_by_direct_absorption_percent": 0.0}, "structure": {"cell": {"a": 7.181, "b": 5.753, "c": 10.102}, "sites": [["Sr", "4c", -0.0021, 0.25, 0.199], ["Sr", "4c", 0.1472, 0.25, 0.563], ["Ge", "4c", 0.2144, 0.25, 0.9216], ["O", "4c", 0.3214, 0.25, 0.0801], ["O", "4c", 0.4736, 0.25, 0.5676], ["O", "8d", 0.1971, 0.5004, 0.3452]], "relaxed_in": "r²SCAN", "starting_structure": "a guess, made by putting other elements into another crystal's structure, and relaxing or resizing it with learned potentials"}, "ground_state": {"method": "r²SCAN", "program": "dft", "energy_above_hull_meV_per_atom": 23, "magnetic_order": "none"}, "notes_on_the_results": {"notes": ["Every transition is moved up by 0.95 eV, which makes the least direct gap 5.55 eV, as in HSE06. That is also its band gap.", "The transition across r²SCAN's least direct gap, at Γ, is allowed: its Kane energy 2|p|²/m is 2.15 eV, as a mean over polarisations (0.00 along a, 6.4 along b and 0.00 along c). That is summed over the 2 transitions within about 0.03 eV of the lowest.", "Some polarisation reaches 1 per μm at 5.56 eV, and at 5.92 eV all of them do, a spread of 0.36 eV. By axis, it is first reached at 5.92 eV along a, 5.56 eV along b and 5.71 eV along c.", "Up to 13 eV, the mean ε₂, smoothed, has peaks of 4.4 at 8.4 eV and 3.2 at 12.1 eV.", "The onsets share the error of HSE06's gap. In our tests on crystals other than halides to which it gave 4 to 6 eV, HSE06 missed 14 measured band gaps by 0.4 eV on average, nearly always too narrow, and 28 edges of absorption by as much, either way.", "The remaining notes are on the crystal's structure and ground state.", "The crystal lies 23 meV per atom above another structure of this formula, one from the Materials Project in space group Pna2_1."]}, "run_times": {"this_property": ["HSE06 single point with band energies (28 atoms, 18 k-points, bands at 7 k-points): 39 s on 16 vCPUs (AMD EPYC).", "r²SCAN single point with independent-particle optics, 2 runs (28 atoms, 54 k-points): 67 s (1 k-point for the optics, 95 empty bands) and 22 min (128 empty bands) on 4 vCPUs (AMD EPYC).", "Together these used 1.7 vCPU-hours."]}}